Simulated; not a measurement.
{"formula": "MnVF4", "space_group": "P2_1/c", "property": "relaxed structure and formation energy", "method": {"name": "r²SCAN+U (U = 1.7 eV on Mn and 1 eV on V)", "program": "dft", "known_error": "On oxides and halides with a U in our tests, it missed measured formation enthalpies by 0.03 eV per atom and volumes by 1% on average. Its competing phases and elements may have used any of our builds. Put on one zero, their energies agreed within 0.13 meV per atom in nine of ten, but about one magnetic run in fifty ended in another state."}, "notes": ["A learned potential took the relaxation's first steps, and DFT finished it. No distortion of lower symmetry was looked for, except any that an order of spins or orbitals brings, so the crystal may be unstable against one.", "The hull is built from a list of measured and predicted phases of these elements, in the same method. Most of those were relaxed by a learned potential and then loosely by DFT, which in a few left the potential's cell as it was.", "The energies of the metals with a U, and of O₂, F₂ and Cl₂, each have a shift that is fitted to measured formation enthalpies.", "In our tests on fluorides of Cr and Co, the method favoured the metal's higher valence by about 0.2 eV per metal atom, which bears on the energy above the hull.", "A label such as F1 counts that element's sites, in the structure's order.", "The formation energy is relative to Mn's fitted energy, V's fitted energy and F₂'s fitted energy.", "In our tests on five chlorides and bromides, the gap in r²SCAN with a U was up to 1.5 eV too narrow. We have tested no fluoride, whose gap may be several eV too narrow.", "r²SCAN+U can choose the wrong magnetic order, or give one to a crystal that really has none."], "caution": "Some of these results are doubtful; see the notes after them.", "values": {"formation_energy_eV_per_atom": -2.974, "energy_above_hull_meV_per_atom": 2, "band_gap_eV": 2.19, "gap_is_direct": false, "least_direct_gap_eV": 2.23, "density_g_per_cm3": 3.92, "volume_Å3_per_atom": 12.86, "magnetic_order": "antiferromagnetic", "kind_of_order_is_decided_in_this_method": true, "net_moment_μB_per_formula_unit": 0.0, "dimensions_of_bonding": 3, "is_polar": false, "nearest_neighbours_Å": {"V–F": 2.09, "Mn–F": 2.1}, "neighbours": {"Mn": "6 F (2 at 2.10, 2 at 2.13 and 2 at 2.14 Å) [MnF₆ octahedron, angles 77 to 103°]", "V": "6 F (2 at 2.09 and 4 at 2.10 Å) [VF₆ octahedron, angles 79 to 101°]", "F1": "1 V at 2.10 Å and 2 Mn at 2.10 and 2.13 Å", "F2": "2 V at 2.09 and 2.10 Å and 1 Mn at 2.14 Å"}, "shortest_distances_of_other_pairs_Å": {"Mn–V": 3.29, "Mn–Mn": 3.8, "V–V": 3.8}, "lowest_mixture_of_other_formulas": [{"formula": "MnF2", "space_group": "P4_2/mnm", "share_of_atoms": 0.5, "formation_energy_eV_per_atom": -2.953, "structure_is_from": "the Materials Project"}, {"formula": "VF2", "space_group": "P4_2/mnm", "share_of_atoms": 0.5, "formation_energy_eV_per_atom": -2.998, "structure_is_from": "the Materials Project"}], "energy_above_that_mixture_meV_per_atom": 2}, "structure": {"cell": {"a": 5.859, "b": 4.841, "c": 5.847, "beta": 111.51}, "sites": [["Mn", "2a", 0, 0, 0], ["V", "2d", 0.5, 0, 0.5], ["F", "4e", 0.1548, 0.1887, 0.3526], ["F", "4e", 0.35, 0.6981, 0.6577]], "relaxed_in": "r²SCAN+U (U = 1.7 eV on Mn and 1 eV on V)", "before_relaxation": {"source": "a calculated one from the Alexandria database", "space_group": "P2_1/c", "cell": {"a": 5.972, "b": 4.909, "c": 5.963, "beta": 112.04}, "sites": [["Mn", "2a", 0, 0, 0], ["V", "2d", 0.5, 0, 0.5], ["F", "4e", 0.1553, 0.1935, 0.3491], ["F", "4e", 0.3478, 0.6993, 0.6572]]}}, "notes_on_the_results": {"notes": ["Through its 6 F, Mn shares edges with 2 V, and corners with 4 Mn (Mn–F–Mn 128°) and 4 V. Through its 6 F, V shares edges with 2 Mn, and corners with 4 Mn and 4 V (V–F–V 130°).", "Another structure of this formula, one from Alexandria in space group Cmmm, lies 1 meV per atom above the crystal, which counts as a tie, and has nearly the same volume.", "In rougher runs, whose k-points may differ, another magnetic order lies only 2.3 meV per Mn or V atom above the one that is given, and has a gap in r²SCAN+U that is about 0.3 eV narrower.", "Occupations of the d shells' natural orbitals, out of 1 for each spin, with U = 1.7 eV on Mn and 1 eV on V: Mn, majority 1.00 × 3, 0.99 × 2 and minority 0.07 × 2, 0.03, 0.02 × 2; V, majority 1.00, 0.99 × 2, 0.11, 0.10 and minority 0.10, 0.09, 0.04, 0.03 × 2.", "The band gap is indirect, from the zone-boundary point k = (0.5, 0, −0.5) to Γ. The least direct gap lies at Γ. Here k is in the reciprocal axes of the conventional cell."]}, "run_times": {"relaxation_and_ground_state": ["The learned potential PET-OMat, first guess at the structure, which DFT may not use (12 atoms): 9 s on 4 vCPUs (AMD EPYC).", "r²SCAN+U single point, 22 runs (spin-polarised): from 11 s (12 atoms, 60 k-points) to 23 s (24 atoms, 32 k-points, light settings) on 4 vCPUs (AMD EPYC), summing to 6.1 min.", "r²SCAN+U single point, 6 runs (spin-polarised): from 7 s (24 atoms, 32 k-points, light settings) to 14 s (12 atoms, 240 k-points) on 16 vCPUs (AMD EPYC), summing to 62 s.", "r²SCAN+U relaxation, 2 runs (12 atoms, spin-polarised): 10 s (60 k-points, 5 steps) and 25 s (240 k-points, 4 steps) on 16 vCPUs (AMD EPYC).", "r²SCAN+U single point with band energies, 2 runs (12 atoms, 240 k-points, spin-polarised): 19 s (bands at 29 k-points) and 22 s (bands at 224 k-points) on 16 vCPUs.", "Together these used 62 vCPU-minutes."]}}